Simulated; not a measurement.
{"formula": "CsLiSO4", "space_group": "Pnma", "property": "point defect", "of": {"defect": "K on Cs's site"}, "method": {"name": "HSE06 supercell at one k-point, with the atoms held where r²SCAN left them after a search in PBEsol, and corrected for its size", "program": "VASP 6.6.1, with our DFT code for the band gap and the permittivities, and pydefect 0.10.1 for the correction"}, "notes": ["An electron that might trap itself beside it wasn't sought.", "The remaining notes are on the crystal's structure and ground state.", "The gap in r²SCAN is typically 20 to 30% too narrow, by our tests."], "caution": "Some of these results are doubtful; see the notes after them.", "values": {"stable_charges": null, "transition_levels": null}, "structure": {"cell": {"a": 8.659, "b": 5.456, "c": 9.567}, "sites": [["Cs", "4c", 0.0034, 0.25, 0.2184], ["Li", "4c", 0.3204, 0.25, 0.9171], ["S", "4c", 0.2091, 0.25, 0.5798], ["O", "4c", 0.0391, 0.25, 0.5783], ["O", "4c", 0.2653, 0.25, 0.7255], ["O", "8d", 0.2316, 0.5291, 0.0071]], "relaxed_in": "r²SCAN", "starting_structure": "a measured one from the Crystallography Open Database"}, "ground_state": {"method": "r²SCAN", "program": "our DFT code", "energy_above_hull_meV_per_atom": 0, "magnetic_order": "none"}, "notes_on_the_results": {"notes": ["The perfect crystal gains by a distortion that a defect or a carrier set off in another calculation, so it is probably unstable at 0 K, and these numbers are for the undistorted form.", "Charges from +2 to −2 were calculated, in a supercell of 56 atoms whose images lie 10.2 Å apart. There, at one mean-value k-point, away from Γ, VASP relaxed 16 defect structures with PBEsol, and then, with r²SCAN, the best at each charge that the defect held. A relaxation stops, often at its first step in the second functional, once it is predicted to gain under 4 meV more in the first or 8 meV in the second, and that gain is counted. One that runs out of steps may have up to 50 meV left. The size correction (after Kumagai and Oba) uses a static permittivity taken as 6.2 to 8.7 by axis. In our DFT code's perturbation theory with r²SCAN a polar vibration is imaginary, at 39i cm⁻¹, so the crystal has no static permittivity of its own, and that vibration is taken as real and very soft.", "VASP then ran HSE06 on three of the defect's structures and on the perfect cell, with the atoms held. Those are the states that were stable in r²SCAN or might become so, and the hybrid hasn't tested any other charge. The valence-band top is the perfect cell's highest level, moved by r²SCAN's step from its k-point to the true top, and the gap of 7.1 eV is HSE06's by our DFT code.", "Its levels in HSE06 aren't settled, since the study in r²SCAN, with self-interaction taken out, traps a hole on it, and the hybrid binds it less than that study does, and by under 0.6 eV if at all, on a structure from that study.", "Counting from the valence-band top, the study from r²SCAN's energies, in the same gap, has (+1/0) at 1.14 eV. That study's energy at a charge of +1 isn't plain r²SCAN's, whose self-interaction tends to spread a carrier. The trapped hole's energy is taken from its orbital, as calculated in the same structure without that carrier. Not all of that study's levels are settled.", "These further numbers aren't settled. By HSE06's own states, at +1, 0 and −1, (+1/0) lies 0.03 eV inside the valence band, and the charge is 0 throughout the gap.", "Another form of this crystal is 1 meV per atom lower, so this one may be unstable to a distortion that this supercell can't hold."], "on_the_method": {"known_error": "This sort of defect wasn't checked systematically, but donors' levels deeper than 0.1 eV were 0.3 eV from measured ones on average, and anion vacancies' 0.5 eV."}}, "run_times": {"this_property": ["Our DFT code, r²SCAN single point (28 atoms, 24 k-points): 15 s on 4 vCPUs (AMD EPYC).", "Our DFT code, HSE06 single point (28 atoms, 18 k-points): 75 s on 16 vCPUs (AMD EPYC).", "Our DFT code, r²SCAN single point with band energies (28 atoms, 54 k-points, bands at 4 k-points): 20 s on 4 vCPUs (AMD EPYC).", "Our DFT code, r²SCAN DFPT Γ-point phonons, permittivity and Born charges with their ground state (28 atoms, 24 k-points, further k-points of its own for the field's response): 76 s on 16 vCPUs (AMD EPYC).", "pydefect, finite-size charge corrections, 25 runs: 2 to 3 s each on 4 vCPUs, summing to 59 s.", "Its runs, timed or not, include those on the perfect crystal, and the semilocal search for the defect's structures."]}}